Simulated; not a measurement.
{"material": "amorphous SiO₂/largely crystalline HfO₂ with an oxide layer of 75% La and 25% Dy", "family": "dipole layers between amorphous silica and largely crystalline hafnia", "design": {"dopant": "La", "codopant": "Dy", "share": 25}, "added_cations_1e14_per_cm2": {"Dy": 1.81, "La": 5.44}, "method": "Learned potentials made this structure. NEP89 quenched the two films, and PET-MAD relaxed them, and then, with every mass set to 25 u, melted the middle of the stack at 5000 K, held it at 3200 K for 4.5 ps, cooled it to 1400 K in 9 ps and then to 100 K, and relaxed it. r²SCAN in our DFT code at 500 eV (PAW, Γ point, dipole correction) then relaxed it for up to 12 steps, towards 0.12 eV/Å. Atoms tagged 0 stayed where the potentials put them, and those tagged 2 moved as one body. The undoped stacks' and crystalline oxides' values were calculated beforehand in our DFT code, with the same PAW files. A threshold shift is the vacuum step of a blank, which is the same stack with a layer of HfO₂, less this stack's. The learned potential is poor for open 4f shells, so it melted Y in place of Dy, and only the DFT relaxation tells the two apart. There Dy is trivalent, with its 4f electrons held in the core, so their levels are left out of the gap.", "check_against_measurements": "This method missed its check: for six elements, differences between mean shifts were 0.32 V off, where 0.25 was allowed and predicting no change gives 0.44. That supports a large change's direction, and not its size. The other quantities are unchecked. Measured with Dy alone, in other stacks: about −0.25 V from a 1 nm cap, of which an unknown share reached the interface (Van Elshocht et al., Journal of Vacuum Science and Technology B 27, 209, 2009).", "limits": "There is no silicon channel, gate metal or fixed charge, and the layer was put at the interface by hand. The potentials have no explicit long-range electrostatics. PET-MAD's energies favour large dipoles more than r²SCAN's do, so it probably exaggerates differences between layers. The slab's free faces can set its gap. The melt's height is fixed by an assumed volume for each oxide, which the added thickness mostly repeats.", "note": "This is one small glass. Its step scatters from glass to glass by 0.6 to 1.2 V, depending on the layer, so only the mean of many is a prediction. A state's shares are as our DFT code divides it among the atoms, and another division would give other shares.", "caution": "Some of these results are doubtful; see the notes after them.", "zero_of_the_shifts": "The blank only adds HfO₂ to HfO₂, which should shift nothing, yet its vacuum step lies 0.26 ± 0.05 V from that of the stack with no layer, for an unknown cause. So the zero of these shifts is unsure by about that much, and those from the blank were mostly more negative than the measured ones.", "threshold_shift_of_all_cells_V": {"mean": -0.62, "standard_error": 0.06, "cells": 127, "mean_from_the_stack_with_no_layer": -0.359}, "r2SCAN": {"vacuum_step_hafnia_less_silica_eV": -0.952, "slab_gap_eV": 4.304, "highest_filled_state_shares": {"O": 0.96, "Si": 0.0, "Hf": 0.04, "La": 0.0, "Dy": 0.0}, "lowest_empty_state_shares": {"O": 0.57, "Si": 0.04, "Hf": 0.14, "La": 0.16, "Dy": 0.09}, "threshold_shift_V": -0.873, "largest_force_left_eV_per_angstrom": 0.08, "dopants": {"Dy": {"effective_coordination_number": 4.88, "oxygen_bond_angstrom": 2.245, "share_of_its_oxygens_on_Si": 0.67, "share_of_its_oxygens_on_Hf": 0.56}, "La": {"effective_coordination_number": 5.43, "oxygen_bond_angstrom": 2.442, "share_of_its_oxygens_on_Si": 0.52, "share_of_its_oxygens_on_Hf": 0.52}}, "Si_O_Si_bridges": 39, "oxygens_on_one_Si": 18, "O_O_bonds": 0}, "structure_from_the_learned_potentials": {"cell_angstrom": [10.5, 10.5, 30.0], "elements": "O Si O O O O O O Si Si O O O Si O O O Si O O Si O O O Si Si O Si Si Si Si O O O O O O Si Si O Si O Si O O O O O Si Si O O O Si O O O Si O O Si O Si O O Si Si O O O O O Hf O O O Hf O O O O O O O O O Hf O Hf O O O O O O O Hf O O O O O Hf O Hf O O O Hf O Hf Hf Hf O O O Hf O Hf Hf O O O Hf Hf O Hf O Hf O O Hf O O O Hf O Hf Hf Hf O Hf O O La O O O La La O La O O Dy Dy O O O O La O O La", "tags": "11000011000111110101000110110001100010001001010111000100100101010110100021211122221122221212212211122111121222221212111121122122212211111212211111111111111111111111", "positions_angstrom": [[1.421, 4.798, 11.216], [0.728, 1.276, 9.579], [7.84, 9.416, 5.946], [8.157, 5.403, 7.735], [1.144, 0.239, 6.192], [3.814, 4.537, 5.933], [6.41, 9.061, 10.816], [6.569, 0.954, 10.091], [5.002, 1.686, 6.468], [2.759, 5.348, 6.896], [5.724, 2.92, 5.722], [4.146, 4.041, 18.551], [5.208, 6.944, 16.182], [9.629, 4.107, 17.033], [9.748, 2.725, 16.158], [4.395, 4.541, 12.501], [7.448, 3.324, 9.243], [0.022, 4.094, 11.035], [1.737, 1.59, 8.314], [4.201, 10.271, 9.782], [8.158, 5.497, 6.107], [0.932, 2.723, 5.994], [3.029, 6.828, 6.314], [9.467, 4.887, 10.04], [9.576, 7.908, 11.944], [9.995, 9.21, 8.998], [9.891, 8.41, 10.409], [3.101, 10.092, 10.955], [6.322, 9.556, 6.512], [4.019, 7.942, 6.93], [8.679, 4.283, 8.785], [5.13, 5.733, 10.339], [8.479, 6.704, 12.1], [1.177, 5.092, 6.794], [6.14, 9.698, 8.13], [0.122, 8.522, 5.95], [3.653, 0.325, 12.349], [4.744, 5.787, 8.792], [5.435, 4.437, 6.177], [9.903, 0.354, 9.048], [8.227, 5.156, 12.556], [5.652, 0.36, 5.851], [0.051, 3.935, 6.572], [6.999, 4.514, 11.735], [9.838, 3.474, 7.967], [5.176, 3.125, 10.399], [8.956, 8.503, 7.986], [1.666, 0.423, 10.636], [4.059, 10.112, 13.876], [6.164, 2.352, 9.371], [4.578, 7.365, 8.366], [5.369, 8.294, 6.098], [9.338, 4.465, 5.618], [5.181, 8.189, 17.187], [8.583, 6.984, 5.707], [2.973, 9.179, 6.839], [0.169, 2.536, 10.473], [1.333, 9.26, 6.796], [5.412, 1.902, 8.013], [0.419, 7.399, 12.749], [9.041, 8.372, 6.364], [2.255, 2.512, 17.033], [1.845, 1.586, 6.695], [9.12, 9.272, 12.694], [5.596, 4.886, 7.739], [5.443, 4.437, 11.32], [5.824, 9.986, 9.688], [3.397, 1.702, 6.285], [4.161, 0.933, 14.827], [3.217, 5.222, 8.478], [0.969, 8.95, 8.353], [6.674, 5.241, 5.478], [6.463, 7.699, 24.096], [3.848, 2.674, 20.826], [10.419, 5.96, 24.469], [9.803, 6.01, 20.677], [0.232, 8.616, 16.806], [2.226, 5.244, 14.151], [2.361, 9.457, 24.516], [5.166, 9.448, 24.465], [2.68, 4.201, 22.692], [10.46, 4.212, 22.506], [9.47, 3.651, 18.591], [7.441, 1.871, 13.906], [2.362, 5.951, 24.51], [7.936, 0.702, 22.705], [6.462, 0.7, 24.092], [7.608, 9.453, 24.522], [10.46, 4.101, 20.342], [10.466, 0.703, 22.509], [9.354, 7.538, 15.67], [10.412, 2.464, 24.46], [2.686, 0.702, 22.701], [3.878, 9.254, 20.707], [5.216, 7.693, 22.507], [7.938, 7.706, 22.711], [7.272, 3.216, 15.253], [8.204, 4.797, 16.622], [1.587, 4.576, 19.33], [5.209, 4.198, 22.499], [2.356, 2.456, 24.511], [9.277, 0.602, 18.764], [7.847, 2.156, 18.943], [4.282, 9.526, 17.068], [5.066, 4.122, 20.36], [10.468, 7.718, 22.516], [6.816, 3.58, 19.809], [7.932, 4.208, 22.699], [3.8, 5.95, 22.983], [7.603, 2.453, 24.511], [9.05, 5.956, 22.995], [1.212, 4.205, 24.089], [2.842, 9.501, 18.858], [5.215, 0.695, 22.504], [1.256, 9.672, 20.271], [5.165, 5.944, 24.461], [5.08, 7.737, 20.469], [1.402, 10.222, 17.529], [0.072, 7.875, 20.211], [0.775, 1.36, 16.2], [5.161, 2.451, 24.458], [9.192, 9.402, 20.821], [7.192, 2.239, 17.044], [1.218, 7.706, 24.099], [1.212, 0.705, 24.094], [4.346, 7.632, 18.545], [3.801, 9.452, 22.988], [7.608, 5.949, 24.52], [9.046, 2.457, 22.986], [6.662, 0.522, 19.035], [10.418, 9.464, 24.48], [3.796, 2.452, 22.981], [9.145, 2.406, 20.838], [1.425, 1.621, 14.391], [6.797, 8.534, 17.373], [10.425, 0.66, 20.425], [3.503, 0.882, 18.822], [6.458, 4.2, 24.087], [2.678, 2.703, 19.067], [9.054, 9.456, 23.0], [2.686, 7.704, 22.704], [7.844, 9.407, 19.008], [9.523, 8.262, 18.479], [1.535, 7.377, 16.058], [0.924, 10.051, 13.314], [7.832, 5.132, 14.14], [2.794, 9.16, 14.156], [9.617, 4.266, 12.438], [2.586, 5.852, 17.567], [4.962, 1.316, 16.973], [1.571, 7.645, 18.805], [7.106, 10.461, 12.595], [5.341, 3.396, 15.407], [0.379, 5.048, 16.716], [0.346, 6.113, 14.723], [7.422, 6.695, 15.86], [1.114, 2.243, 20.233], [6.922, 8.067, 20.079], [5.509, 9.422, 13.792], [2.661, 8.605, 11.292], [3.344, 3.18, 14.168], [10.427, 10.119, 15.465], [4.26, 5.942, 20.824], [2.712, 6.433, 12.143]]}, "structure_after_r2SCAN": {"cell_angstrom": [10.5, 10.5, 30.0], "elements": "O Si O O O O O O Si Si O O O Si O O O Si O O Si O O O Si Si O Si Si Si Si O O O O O O Si Si O Si O Si O O O O O Si Si O O O Si O O O Si O O Si O Si O O Si Si O O O O O Hf O O O Hf O O O O O O O O O Hf O Hf O O O O O O O Hf O O O O O Hf O Hf O O O Hf O Hf Hf Hf O O O Hf O Hf Hf O O O Hf Hf O Hf O Hf O O Hf O O O Hf O Hf Hf Hf O Hf O O La O O O La La O La O O Dy Dy O O O O La O O La", "tags": "11000011000111110101000110110001100010001001010111000100100101010110100021211122221122221212212211122111121222221212111121122122212211111212211111111111111111111111", "positions_angstrom": [[1.386, 4.761, 11.501], [0.725, 1.275, 9.575], [7.84, 9.416, 5.946], [8.157, 5.403, 7.735], [1.144, 0.239, 6.192], [3.814, 4.537, 5.933], [6.241, 9.051, 10.819], [6.505, 0.949, 10.096], [5.002, 1.686, 6.468], [2.759, 5.348, 6.896], [5.724, 2.92, 5.722], [3.72, 3.888, 18.244], [4.762, 6.874, 15.797], [9.119, 4.111, 16.845], [9.268, 2.812, 15.84], [4.278, 4.58, 12.494], [7.448, 3.324, 9.243], [0.016, 4.087, 11.093], [1.737, 1.59, 8.314], [4.12, 10.267, 9.657], [8.158, 5.497, 6.107], [0.932, 2.723, 5.994], [3.029, 6.828, 6.314], [9.502, 4.872, 10.039], [9.483, 7.855, 11.857], [9.995, 9.21, 8.998], [9.863, 8.34, 10.352], [3.041, 9.97, 10.824], [6.322, 9.556, 6.512], [4.019, 7.942, 6.93], [8.679, 4.283, 8.785], [5.119, 5.746, 10.334], [8.392, 6.648, 12.038], [1.177, 5.092, 6.794], [6.14, 9.698, 8.13], [0.122, 8.522, 5.95], [3.645, 0.129, 12.224], [4.744, 5.787, 8.792], [5.435, 4.437, 6.177], [9.903, 0.354, 9.048], [8.095, 5.1, 12.491], [5.652, 0.36, 5.851], [0.051, 3.935, 6.572], [6.89, 4.449, 11.677], [9.838, 3.474, 7.967], [5.094, 3.129, 10.358], [8.956, 8.503, 7.986], [1.621, 0.357, 10.614], [3.933, 9.933, 13.752], [6.14, 2.364, 9.377], [4.578, 7.365, 8.366], [5.369, 8.294, 6.098], [9.338, 4.465, 5.618], [4.695, 8.033, 16.901], [8.583, 6.984, 5.707], [2.973, 9.179, 6.839], [0.199, 2.54, 10.486], [1.333, 9.26, 6.796], [5.412, 1.902, 8.013], [0.318, 7.361, 12.676], [9.041, 8.372, 6.364], [1.727, 2.488, 16.768], [1.845, 1.586, 6.695], [9.056, 9.242, 12.566], [5.596, 4.886, 7.739], [5.318, 4.434, 11.302], [5.744, 9.992, 9.661], [3.397, 1.702, 6.285], [3.629, 0.724, 14.692], [3.217, 5.222, 8.478], [0.969, 8.95, 8.353], [6.674, 5.241, 5.478], [5.988, 7.545, 23.801], [3.381, 2.549, 20.532], [9.944, 5.806, 24.174], [9.355, 5.868, 20.372], [-0.208, 8.518, 16.579], [1.96, 5.105, 14.488], [1.886, 9.302, 24.221], [4.691, 9.294, 24.17], [2.205, 4.047, 22.397], [9.985, 4.058, 22.211], [9.033, 3.5, 18.344], [7.172, 1.914, 13.689], [1.887, 5.797, 24.215], [7.461, 0.548, 22.41], [5.987, 0.546, 23.797], [7.133, 9.299, 24.227], [10.04, 3.971, 20.062], [9.992, 0.549, 22.214], [8.946, 7.484, 15.391], [9.937, 2.31, 24.165], [2.21, 0.547, 22.406], [3.394, 9.1, 20.379], [4.742, 7.539, 22.212], [7.463, 7.552, 22.416], [6.898, 3.162, 15.103], [7.652, 4.77, 16.549], [1.147, 4.468, 19.046], [4.734, 4.044, 22.204], [1.881, 2.302, 24.216], [8.812, 0.462, 18.487], [7.409, 2.028, 18.745], [3.768, 9.359, 16.862], [4.601, 3.992, 20.068], [9.993, 7.563, 22.221], [6.371, 3.477, 19.556], [7.457, 4.053, 22.404], [3.325, 5.796, 22.688], [7.128, 2.299, 24.216], [8.575, 5.802, 22.7], [0.737, 4.051, 23.794], [2.344, 9.426, 18.576], [4.74, 0.541, 22.209], [0.777, 9.495, 20.026], [4.69, 5.79, 24.166], [4.572, 7.571, 20.163], [0.87, 10.22, 17.332], [-0.411, 7.732, 19.875], [0.253, 1.362, 15.971], [4.686, 2.297, 24.163], [8.715, 9.258, 20.524], [6.826, 2.089, 16.81], [0.743, 7.552, 23.804], [0.738, 0.551, 23.799], [3.931, 7.349, 18.221], [3.326, 9.298, 22.693], [7.133, 5.795, 24.225], [8.57, 2.302, 22.691], [6.19, 0.417, 18.804], [9.943, 9.31, 24.185], [3.321, 2.298, 22.686], [8.681, 2.241, 20.554], [0.983, 1.586, 14.179], [6.297, 8.434, 17.123], [9.983, 0.513, 20.135], [3.039, 0.785, 18.519], [5.983, 4.046, 23.792], [2.213, 2.616, 18.782], [8.579, 9.302, 22.705], [2.211, 7.55, 22.409], [7.357, 9.28, 18.772], [8.994, 8.119, 18.191], [1.096, 7.389, 15.684], [0.812, 9.921, 13.273], [7.66, 5.096, 14.057], [2.81, 8.762, 13.817], [9.503, 4.236, 12.441], [2.164, 5.697, 17.105], [4.603, 1.15, 16.779], [1.045, 7.596, 18.374], [7.021, 10.421, 12.574], [4.945, 3.194, 15.213], [-0.184, 5.128, 16.574], [-0.091, 5.972, 14.5], [7.021, 6.663, 15.671], [0.655, 2.103, 19.944], [6.412, 7.954, 19.826], [5.455, 9.448, 13.912], [2.627, 8.455, 11.062], [2.96, 3.08, 13.973], [10.068, 10.062, 15.219], [3.758, 5.782, 20.547], [2.701, 6.6, 12.438]]}, "notes_on_the_results": {"known_limit": "Where our DFT code holds a lanthanide's 4f shell in the core, it uses pslibrary's PAW files with an added f projector. That projector was set by agreement with VASP, so a repeat in VASP isn't wholly independent. "}, "run_times": ["melt and quench of 2 cells with the learned potential PET-MAD, 64 runs (164 atoms): 2,838 to 6,521 s each on 4 vCPUs (AMD EPYC, Intel Xeon).", "r²SCAN relaxation in our DFT code, 127 runs (164 atoms): 148 to 838 s each on 16 vCPUs (AMD EPYC, Intel Xeon).", "HSE06 single point in our DFT code, 4 runs (164 atoms): 502 to 893 s each on 16 vCPUs (AMD EPYC, Intel Xeon)."]}